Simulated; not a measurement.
{"formula": "Sn3PSe2", "space_group": "I4/mmm", "property": "optical response and colour of a metal", "method": {"name": "r²SCAN+rVV10", "program": "dft", "known_error": "In our tests on 21 metals, its reflectance near 633 nm missed the measured one by 4 percentage points in the median, but by 19 to 28 in copper, TiN and AuAl₂, and in an earlier test by 38 in VN."}, "notes": ["The spectrum is that of independent particles, without local fields or spin–orbit coupling. The free electrons' damping isn't calculated, but taken as 0.1 eV. The transitions between bands are smeared by 0.1 eV, and their lifetimes, which would smooth peaks and dips, are left out.", "A reflectance is a flat surface's at normal incidence, and the colour is that of its mirror reflection in daylight. They and ε are means over polarisations. The film is free-standing and has that mean ε, and the sunlight is AM1.5G. The sphere is far smaller than the wavelength, and a value for a range is a mean over photon energy.", "The lowest plasmon is taken as the first energy at which ε₁ rises through zero with an ε₂ under 2, or under 5 if that zero is sharp. The strongest peak of energy loss can lie far higher. Over 8 eV ε₁ often grazes zero, so the plasmon can be many eV wide, and another zero could have counted. Its energy hasn't been tested against measurement."], "structure": {"cell": {"a": 4.098, "c": 17.762}, "sites": [["Sn", "2a", 0, 0, 0], ["Sn", "4e", 0, 0, 0.3444], ["P", "2b", 0, 0, 0.5], ["Se", "4e", 0, 0, 0.1656]], "relaxed_in": "r²SCAN+rVV10", "starting_structure": "a calculated one from the Alexandria database"}, "values": {"unscreened_plasma_energy_of_free_electrons_eV": 4.12, "least_unscreened_plasma_energy_over_polarisations_eV": 2.35, "polarisation_of_plasmon_and_onset": "across c", "lowest_plasmon_eV": 15.89, "interband_onset_eV": null, "reflectance_percent": {"450 nm": 65, "550 nm": 68, "633 nm": 63, "650 nm": 62}, "permittivity_at_633_nm": {"ε1": 11, "ε2": 44}, "interband_ε2": {"0.5 eV": 51, "0.75 eV": 30, "1 eV": 27, "1.25 eV": 16, "1.5 eV": 21, "2 eV": 44, "3 eV": 19, "5 eV": 4.6}, "colour_CIELAB": {"L*": 85, "a*": -2, "b*": 1, "C*": 3}, "sunlight_absorbed_by_an_opaque_piece_percent": 39, "daylight_through_a_10_nm_film_percent": 10, "width_of_hyperbolic_range_eV": 0.0, "absorption_of_a_small_sphere_in_water_um2_per_um3": {"400 to 700 nm": 8.9, "700 to 1350 nm": 3.6}, "mean_interband_ε2_from_800_to_2500_nm": 26}, "ground_state": {"method": "r²SCAN+rVV10", "program": "dft", "energy_above_hull_meV_per_atom": 79, "magnetic_order": "none"}, "notes_on_the_results": {"notes": ["The free electrons' plasma energy is 4.12 eV (4.8 across c and 2.3 along c). The plasmon is given for light polarised across c, where the crystal conducts best. That polarisation's ε₁ first rises through zero at 1.23 eV, but with an ε₂ of 18 that is too damped to count as a plasmon. The lowest zero that is sharp, or has little loss, is the plasmon at 15.89 eV.", "Up to 8 eV, the mean ε₂ of the transitions between bands has local peaks of 56 at 0.4 eV, 44 at 2.0 eV and 4.7 at 6.9 eV. For light polarised across c, the ε₂ of the transitions between bands is already over 1 at 0.3 eV, the lowest energy that is looked at, so no onset is given. A clear window, in which it stays under 1 just above the plasmon, is looked for only where the plasmon lies under 5 eV.", "At 633 nm, depending on the polarisation, it reflects 65% across c and 60% along c, a contrast of 5 points.", "Between 0.5 and 5 eV, a small sphere of it in water absorbs with its most prominent peak at 1.24 eV, where its cross-section for each volume is 5.2 μm² per μm³ and ε is 0.69 + 18i for the polarisation that absorbs most. By 5 eV that cross-section has risen further, to 110. The sphere's plasmon needs ε₁ near −3.5 and a small ε₂.", "From 0.76 eV to 1.23 eV, ε₁ is negative for one polarisation and positive for another, and that is the widest of several such stretches. But to count as hyperbolic it has to be larger in size than ε₂ in both, and no such range is 0.05 eV wide. Within that stretch it comes nearest at 1.08 eV, where ε is −12 + 29i across c and 20 + 11i along c."]}, "run_times": {"this_property": ["r²SCAN+rVV10 single point with independent-particle optics (6 atoms, 512 k-points, 82 bands, k·p interpolation between the k-points): 56 s on 4 vCPUs (AMD EPYC)."]}}